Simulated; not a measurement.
{"formula": "BaMo(BO3)2", "space_group": "P-1", "property": "surface energy and band edges", "of": {"face": "(1 0 0)", "termination": "half a plane of O, with B at 1.22 Å, O at 1.47 Å, half a plane of O at 2.07 Å and BaMo at 3.04 Å beneath it as cut"}, "method": {"name": "r²SCAN+U (U = 2.7 eV on Mo) on a slab, with HSE06 for the band edges that are marked so", "program": "dft", "known_error": "Magnets with a gap are untested, and on ten faces of other crystals ionisation energies were on average 0.8 eV too low in r²SCAN and 0.4 eV off in HSE06, and up to 1.7 and 1.1 too low. No slab in those tests had a U."}, "notes": ["The slab was started in the crystal's magnetic order, and no other was tried at the face.", "The moments are sizes, for each element's outermost atoms, however deep those lie. Each is within a sphere whose radius is about 0.4 of its atom's shortest bond, so a change in that bond at the face changes the value by that alone.", "The cut isn't flat, but goes round some atoms.", "The cut breaks 12.4 Ba–O (2.74 to 2.76 Å) and 6.2 Mo–O (1.99 Å) bonds per nm², for the two new faces together.", "The slab is bare and stoichiometric. A learned potential (PET-OMat) chose its cut and starting positions, from which r²SCAN+U relaxed it, with its middle held. A reconstruction may have been missed.", "The remaining notes are on the crystal's structure and ground state.", "The gap in r²SCAN+U may be too narrow, but a U on Mo or W can also open a gap in a crystal that is really a metal.", "r²SCAN+U can choose the wrong magnetic order, or give one to a crystal that really has none.", "With a U, an order of the d orbitals can distort a crystal far more than it really does."], "caution": "Some of these results are doubtful; see the notes after them.", "structure": {"cell": {"a": 5.026, "b": 5.113, "c": 6.322, "alpha": 91.62, "beta": 111.6, "gamma": 119.34}, "sites": [["Ba", "1a", 0, 0, 0], ["Mo", "1g", 0, 0.5, 0.5], ["B", "2i", 0.462, 0.2264, 0.6999], ["O", "2i", 0.2284, 0.5505, 0.2912], ["O", "2i", 0.2457, 0.3155, 0.7012], ["O", "2i", 0.3977, 0.9395, 0.7209]], "relaxed_in": "r²SCAN+U (U = 2.7 eV on Mo)", "starting_structure": "a calculated one from the Alexandria database", "slab": {"atoms": 100, "thickness_A": 19.7, "surface_cell": {"a": 6.32, "b": 10.23, "gamma": 91.6}}}, "values": {"surface_energy_J_per_m2": 0.77, "ionisation_energy_eV": 6.13, "electron_affinity_eV": 4.55, "ionisation_energy_hse06_eV": 6.17, "electron_affinity_hse06_eV": 4.27, "gap_at_face_eV": 1.59, "tensile_surface_stress_averaged_over_directions_N_per_m": 0.5, "outer_atoms_move_out_from_slab_middle_A": {"O": -1.88}, "moment_within_spheres_of_topmost_atoms_μB": {"Mo": 1.11}, "their_moment_within_spheres_in_the_crystal_μB": {"Mo": 1.13}}, "ground_state": {"method": "r²SCAN+U", "program": "dft", "energy_above_hull_meV_per_atom": 29, "magnetic_order": "antiferromagnetic"}, "notes_on_the_results": {"notes": ["Relaxing moves O atoms by up to 2.3 Å, so the values are of a face that has rearranged, and may no longer end as it was cut.", "In HSE06 the crystal and the slab may have their open shells in different states, so its band edges are less sure.", "In the slab's middle, the orbitals that have a U started from the crystal's own filling. Near its faces they went on from a thinner slab's, which had started from that too. The free atoms were slightly shaken. Some or all of the outer Mo ions ended in another filling than the crystal's. The outer ions' other fillings weren't searched, and one may lie lower.", "The remaining notes are on the crystal's structure and ground state.", "The crystal's relaxation began in space group R-3 with 10 atoms in the primitive cell, and didn't keep that symmetry."]}, "run_times": {"this_property": ["The learned potential PET-OMat, first guess at the structure, which DFT may not use (20 atoms): 9 s on 4 vCPUs (AMD EPYC).", "The learned potential PET-OMat, screening and relaxations of candidate slabs, 4 runs: from 96 s (at most 96 atoms, 1 face) to 16 min (at most 200 atoms, 4 faces) on 16 vCPUs (AMD EPYC), summing to 34 min.", "r²SCAN+U relaxation in a fixed cell, 8 runs (spin-polarised): from 28 s (20 atoms, 56 k-points, 7 steps) to 6.3 min (100 atoms, 6 k-points, cell with vacuum, 7 steps) on 16 vCPUs, summing to 23 min.", "r²SCAN+U single point, 9 runs (spin-polarised): from 8 s (20 atoms, 56 k-points) to 83 s (100 atoms, 8 k-points, cell with vacuum) on 16 vCPUs, summing to 6.2 min.", "r²SCAN+U single point with band energies, 3 runs (spin-polarised): from 9 s (20 atoms, 30 k-points, bands at 1 k-point) to 7.8 min (100 atoms, 8 k-points, bands at 17 k-points, cell with vacuum) on 16 vCPUs (Intel Xeon), summing to 11 min.", "HSE06 single point with band energies, 2 runs (20 atoms, 30 k-points, bands at 4 k-points, spin-polarised): 28 to 45 s each on 16 vCPUs.", "PBEsol+U single point, 2 runs (20 atoms, 18 k-points, spin-polarised): 9 to 10 s each on 4 vCPUs (AMD EPYC).", "PBEsol+U search for the lowest filling of the orbitals (20 atoms, 18 k-points, spin-polarised, light settings): 47 s on 4 vCPUs (AMD EPYC).", "HSE06 single point (60 atoms, 4 k-points, spin-polarised, cell with vacuum): 34 min on 16 vCPUs (AMD EPYC).", "Together these used 29 vCPU-hours.", "These runs were for 3 cuts of its faces together."]}}